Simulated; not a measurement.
{"formula": "Ag2HgSnTe2S2", "space_group": "C2", "property": "point defect", "of": {"defect": "La on Hg's site"}, "method": {"name": "r²SCAN+rVV10 supercell at one k-point, searched from several starting structures in PBEsol, corrected for its size, and set against HSE06's band edges", "program": "VASP 6.6.1, with our DFT code for the band edges and the permittivity, and pydefect 0.10.1 for the correction"}, "notes": ["Charges from +1 to −1 were calculated, in a supercell of 48 atoms whose images lie 11.4 Å apart. There, at one mean-value k-point, away from Γ, VASP relaxed twelve defect structures with PBEsol, and then, with r²SCAN+rVV10, the best at each charge that the defect held. A relaxation stops, often at its first step in the second functional, once it is predicted to gain under 4 meV more in the first or 8 meV in the second, and that gain is counted. One that runs out of steps may have up to 50 meV left. The size correction (after Kumagai and Oba) uses a static permittivity of 13.5 to 17.2 by axis, from our DFT code's perturbation theory with r²SCAN. That functional gives this crystal a direct gap of only 0.26 eV, so the permittivity is a rough one, from a coarse k-mesh that avoids the points of high symmetry.", "Where La has a partly filled d or f shell, its levels are less sure, since r²SCAN misplaces such a shell.", "The remaining notes are on the crystal's structure and ground state.", "The ground state's two gaps alone don't show whether spin–orbit coupling has inverted the bands.", "r²SCAN+rVV10 puts Cu's and Ag's filled d levels too high, so such a compound's gap is typically 0.6 to 1.1 eV too narrow, and can close."], "caution": "Some of these results are doubtful; see the notes after them.", "values": {"host_band_gap_eV": 0.65, "stable_charges": [1, 0], "transition_levels": [{"charges": "+1/0", "above_valence_band_eV": 0.65, "below_conduction_band_eV": 0.01, "kind": "shallow donor"}], "formation_energy_with_fermi_level_at_valence_band_top_eV": {"+1": 1.15, "0": 1.79, "-1": 3.1}, "formation_energy_with_fermi_level_in_mid_gap_eV": 1.47, "growth_for_these_energies": {"favours_the_defect": "most", "chemical_potentials_from_elements_at_0_K_eV": {"La": -5.74, "Hg": -0.2}, "in_equilibrium_with": ["the phases into which the crystal would decompose, in its place", "solid Ag₂Te from the Materials Project", "solid HgTe from the Materials Project", "solid SnS₂ from the Materials Project", "solid Sn₂S₃ from the Materials Project", "solid AgSnTe₂ (structure by analogy)", "solid La₂SnS₅ from the Materials Project"]}}, "structure": {"cell": {"a": 13.695, "b": 6.025, "c": 6.037, "beta": 115.1}, "sites": [["Ag", "4c", 0.247, 0, 0.3164], ["Hg", "2a", 0, 0.5451, 0], ["Sn", "2b", 0, 0.0584, 0.5], ["Te", "4c", 0.1405, 0.7852, 0.8666], ["S", "4c", 0.1143, 0.2687, 0.3588]], "relaxed_in": "r²SCAN+rVV10", "starting_structure": "a calculated one from the Open Quantum Materials Database"}, "ground_state": {"method": "r²SCAN+rVV10", "program": "our DFT code", "energy_above_hull_meV_per_atom": 59, "magnetic_order": "none"}, "notes_on_the_results": {"notes": ["Aligned by the mean electrostatic potential, HSE06's valence-band top lies 0.30 eV below r²SCAN+rVV10's, and its conduction-band bottom 0.14 eV above r²SCAN+rVV10's, whose gap is 0.21 eV with the supercell's settings. These values leave out spin–orbit coupling, which narrows the ground state's gap by 0.07 eV. Unless it is said below, a deep level stays put while those edges move, so its depth changes by that edge's shift.", "The level (+1/0) is shallow: no deeper state of its electron was found by a search that began in PBEsol, and a hydrogen-like model with a calculated band mass of 0.1 free-electron masses binds it by under 0.01 eV. No negative state was found to be stable in the gap (though the crossing (+1/−1) lies only 0.33 eV inside the conduction band).", "At a charge of +1, it has 2 S at 2.74 to 2.79 Å and 4 Te at 3.17 to 3.64 Å, where Hg had 2 S at 2.65 Å and 2 Te at 2.79 Å, and lies 1.5 Å off the site, and one Te atom has moved 0.7 Å towards the defect's site.", "At a charge of −1 it or the atoms near it can rearrange, but the best such structure that was found misses being stable by 0.66 eV where it comes nearest: it has 2 S at 2.64 to 2.80 Å and 2 Te at 3.20 to 3.38 Å, where Hg had 2 S at 2.65 Å and 2 Te at 2.79 Å, and lies 1.3 Å off the site, and one S atom has moved 0.9 Å off its site.", "These energies put the crystal 59 meV per atom above its competing phases of other formulas, so it is taken as level with them, which narrows the chemical potentials' range or fixes them.", "No growth is in equilibrium with so unstable a crystal. Its own atoms' chemical potentials are on average 0.06 eV higher than those that are used, and one element's may be many times that, which would shift the formation energies, but not the levels.", "With so narrow a gap in r²SCAN the bands are far from parabolic, so the band mass is rough, and so is a shallow level's depth. Only the nearest neighbours are listed, so longer bonds may be left out."], "on_the_method": {"known_error": "Twenty donors' levels were 0.15 eV from measured ones on average, but the seven deeper than 0.1 eV were 0.4 off and the worst 1.4; formation energies were 0.5 eV off for Schottky and Frenkel pairs, nearly all in halides, and a like calculation of neutral oxygen vacancies was 0.8 eV off."}}, "run_times": {"this_property": ["Our DFT code, r²SCAN single point, 2 runs (8 atoms): 6 s (48 k-points) and 18 s (200 k-points) on 4 vCPUs (AMD EPYC).", "Our DFT code, r²SCAN single point with band energies (8 atoms, 96 k-points, bands at 194 k-points): 19 s on 16 vCPUs (AMD EPYC).", "Our DFT code, r²SCAN single point with band energies, 3 runs (8 atoms, 96 k-points): from 13 s (bands at 6 k-points) to 19 s (bands at 16 k-points) on 4 vCPUs (AMD EPYC), summing to 48 s.", "Our DFT code, HSE06 single point with band energies, 2 runs (8 atoms, 75 k-points): 2.7 min (bands at 5 k-points) and 2.9 min (bands at 2 k-points) on 16 vCPUs.", "Our DFT code, HSE06 single point (8 atoms, 75 k-points): 60 s on 16 vCPUs (AMD EPYC).", "Our DFT code, r²SCAN single point with band energies (8 atoms, 75 k-points, bands at 4 k-points): 10 s on 4 vCPUs (AMD EPYC 9R45).", "Our DFT code, r²SCAN DFPT permittivity and Born charges with their ground state (8 atoms, 48 k-points): 8.1 min on 4 vCPUs (Intel Xeon 6975P-C).", "Our DFT code, r²SCAN DFPT Γ-point phonons with their ground state (8 atoms, 48 k-points): 46 min on 4 vCPUs (AMD EPYC).", "pydefect, finite-size charge corrections, 15 runs: 2 to 4 s each on 4 vCPUs, summing to 40 s.", "Its runs, timed or not, include those on the perfect crystal, and any on an element, but not those behind its hull of competing phases."]}}